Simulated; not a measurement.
{"material": "amorphous Y₀.₈Si₀.₂O₁.₆ on monolayer WS₂", "family": "amorphous insulators on monolayer channels", "design": {"channel": "WS2", "host": "Y", "guest": "Si", "share": 0.2, "nitrogen": 0}, "what": "one periodic stack of amorphous Y₀.₈Si₀.₂O₁.₆ and monolayer WS₂, with two interfaces", "formula": "W12Y36H8O76S24Si9", "method": "A stack is periodic, with one perfect trigonal prismatic sheet of 12 formula units between the two faces of a film of the insulator. The film was melted and quenched alone by the learned potential PET-MAD, with every mass set to 25 u, and four hydrogens on each face, which extra anions balance (two H₂O in an oxide). Restraints kept it within 21 Å, the anions apart, and each hydrogen on an anion near its face. That potential, with D3's dispersion, laid the sheet on the film and set the stack's height. Then r²SCAN+rVV10 relaxed its atoms for up to about eight steps at Γ, and r²SCAN at one other k-point lined up the sheet and the film's middle by the potentials at their atoms. The insulator's edges are medians over 6 cells of the glass alone, which PET-MAD quenched and r²SCAN relaxed. They are from PBE0 with 1/ε∞ of exact exchange, in one snapshot of PET-MAD's zero-point and 300 K vibrations. The sheet is cut from the 2H crystal, as r²SCAN+rVV10 relaxes that. Its edges are the free sheet's in HSE06, each moved as spin–orbit coupling moves r²SCAN's. The code is our DFT code, but for the crystal, the spin–orbit shifts and the glass's ε∞, which are VASP's.", "check_against_measurements": {"summary": "This method failed its check, against 20 barriers for holes by photoemission on MoS₂ and WS₂ of one or more layers. A change of insulator was 1.31 eV off (root mean square), where 0.5 was allowed and predicting no change gives 1.28. The values were 1.0 eV off, and the worst, one each of TiO₂ and ZnO, 2.5 eV. Three changes of channel on silica were 0.95 eV off, against 0.57. Six conduction edges by internal photoemission were from 0.4 eV too low to 1.4 eV too high. These figures are from before hydrogen was tethered to the anions in the melt. The channel's gap, which the barrier for electrons subtracts, is unchecked, as are the density, the permittivity and the bonds.", "properties": {}}, "caveats": ["The barriers rest on the dipoles of the film's faces, which the potential and the assumed amount of hydrogen set, and the standard errors leave that out. The potential feels no long-range field, and nothing keeps a film unpolarised. So a stack's barriers are for the film's middle, between faces whose own can differ by 2 eV. An insulator that is grown on a sheet may meet it quite differently, and its screening of the sheet's gap isn't included.", "A stack has a gap if r²SCAN gives it over 0.3 eV at its one k-point. The others are averaged in, and the mean is unsound if they are the majority.", "By our own rule, a cell is partly crystallised if its cations' strongest Bragg peak is over half a perfect crystal's. Glassy ones have 0.15 to 0.4 of it, and some lie between.", "The hybrid's gaps of these glasses can miss those of real films by about 2 eV either way. Silica's is 9.9 eV against a measured 8.9 (Afanas'ev and Stesmans, 2000).", "The quick quench leaves defects in some films, such as molecules of water, or silicon with under four anions."], "against_photoemission": "This very pair wasn't compared. In the check's Y₂O₃ on monolayer WS₂, the barrier for holes is 1.40 eV below one group's measured value. This design may miss by another amount.", "this_stack": {"electron_barrier_ev": 3.222, "hole_barrier_ev": 0.96, "r2scan_gap_at_one_k_point_ev": 1.62}, "mean_of_all_stacks": {"electron_barrier_ev": 3.107, "hole_barrier_ev": 1.074, "percent_with_a_gap": 100.0}, "partly_crystallised": false, "strongest_bragg_peak_of_the_cations": 0.19, "closest_pair_across_without_hydrogen": {"atoms": "S–O", "angstrom": 2.69}, "hydrogens_on_no_anion": 0, "quench_ps": 14.7, "structure_from_learned_potential": {"lattice_angstrom": [[10.97, 0.0, 0.0], [-5.485, 9.5, 0.0], [0.0, 0.0, 24.622]], "sites_fractional": [["W", 0.1752, 0.6538, 0.0521], ["S", 0.8432, 0.3232, 0.9892], ["S", 0.844, 0.3197, 0.1144], ["W", 0.3427, 0.987, 0.052], ["S", 0.0095, 0.6554, 0.9894], ["S", 0.0105, 0.6548, 0.1171], ["W", 0.1772, 0.1535, 0.052], ["S", 0.8432, 0.8193, 0.9892], ["S", 0.8419, 0.8207, 0.1162], ["W", 0.3433, 0.4878, 0.0516], ["S", 0.0109, 0.1526, 0.9877], ["S", 0.0103, 0.1539, 0.1148], ["W", 0.5094, 0.8198, 0.0513], ["S", 0.1768, 0.4883, 0.9879], ["S", 0.1754, 0.4864, 0.1146], ["W", 0.5106, 0.3213, 0.0512], ["S", 0.1762, 0.9861, 0.9891], ["S", 0.1779, 0.9887, 0.1165], ["W", 0.6761, 0.6538, 0.0527], ["S", 0.3432, 0.321, 0.9887], ["S", 0.3441, 0.3212, 0.1147], ["W", 0.843, 0.9867, 0.0517], ["S", 0.5106, 0.6538, 0.9883], ["S", 0.5085, 0.6536, 0.1155], ["W", 0.677, 0.1539, 0.0513], ["S", 0.3417, 0.8203, 0.9888], ["S", 0.3428, 0.8194, 0.1146], ["W", 0.8445, 0.4888, 0.053], ["S", 0.5092, 0.1531, 0.9878], ["S", 0.5114, 0.1556, 0.1139], ["W", 0.0101, 0.8209, 0.0532], ["S", 0.6794, 0.489, 0.9892], ["S", 0.6753, 0.4857, 0.1153], ["W", 0.0103, 0.3202, 0.0512], ["S", 0.6761, 0.9868, 0.9878], ["S", 0.6759, 0.9875, 0.1148], ["O", 0.5845, 0.6408, 0.3504], ["Si", 0.9854, 0.7721, 0.825], ["O", 0.613, 0.9326, 0.3751], ["O", 0.0052, 0.6597, 0.5962], ["O", 0.8216, 0.4663, 0.4264], ["O", 0.809, 0.985, 0.8336], ["O", 0.1231, 0.3778, 0.5388], ["O", 0.3395, 0.4364, 0.7274], ["O", 0.0715, 0.244, 0.3517], ["O", 0.0548, 0.1368, 0.4951], ["Y", 0.8968, 0.5966, 0.4988], ["Y", 0.8483, 0.1021, 0.3781], ["Si", 0.417, 0.6756, 0.6193], ["O", 0.5867, 0.7637, 0.2532], ["Y", 0.764, 0.8651, 0.6358], ["O", 0.1504, 0.8045, 0.3495], ["O", 0.3805, 0.3017, 0.537], ["O", 0.9285, 0.9637, 0.3011], ["O", 0.0784, 0.414, 0.7333], ["Si", 0.8709, 0.6652, 0.6205], ["O", 0.7613, 0.3325, 0.2287], ["O", 0.7195, 0.5584, 0.235], ["O", 0.3515, 0.0533, 0.7245], ["Y", 0.6547, 0.5016, 0.3882], ["Y", 0.9283, 0.9172, 0.506], ["O", 0.4999, 0.2687, 0.4174], ["O", 0.5127, 0.1147, 0.8257], ["Y", 0.2406, 0.5383, 0.4745], ["Si", 0.6669, 0.3997, 0.2513], ["O", 0.8216, 0.7196, 0.8066], ["Y", 0.2108, 0.8517, 0.548], ["O", 0.7384, 0.5127, 0.6388], ["O", 0.1508, 0.126, 0.783], ["Y", 0.3736, 0.3962, 0.8145], ["O", 0.6588, 0.1339, 0.5391], ["Y", 0.256, 0.8805, 0.2711], ["O", 0.486, 0.6324, 0.8211], ["O", 0.5436, 0.4486, 0.8796], ["O", 0.1511, 0.0025, 0.5435], ["O", 0.8899, 0.2449, 0.872], ["O", 0.3298, 0.351, 0.3284], ["O", 0.9662, 0.622, 0.8474], ["Y", 0.4171, 0.1979, 0.3275], ["O", 0.974, 0.2697, 0.2268], ["Y", 0.9996, 0.5744, 0.3663], ["O", 0.226, 0.0628, 0.2735], ["O", 0.7789, 0.1548, 0.298], ["Y", 0.1068, 0.1691, 0.2702], ["O", 0.4257, 0.0087, 0.3285], ["Y", 0.4033, 0.584, 0.2923], ["O", 0.9252, 0.0789, 0.6022], ["O", 0.922, 0.7947, 0.6617], ["Si", 0.2186, 0.4518, 0.6981], ["O", 0.1477, 0.345, 0.6471], ["O", 0.8004, 0.3674, 0.7886], ["O", 0.4389, 0.7479, 0.4628], ["O", 0.3278, 0.6896, 0.568], ["Y", 0.2804, 0.0211, 0.8142], ["Y", 0.8967, 0.1908, 0.5276], ["O", 0.3544, 0.7481, 0.3039], ["O", 0.3672, 0.9942, 0.6137], ["O", 0.2948, 0.1938, 0.8695], ["Si", 0.4194, 0.7382, 0.8298], ["O", 0.367, 0.9688, 0.4808], ["O", 0.4674, 0.5602, 0.6085], ["Y", 0.527, 0.9062, 0.534], ["Y", 0.018, 0.8941, 0.3745], ["O", 0.8624, 0.9292, 0.4178], ["Y", 0.6619, 0.251, 0.4636], ["O", 0.166, 0.3633, 0.8515], ["Y", 0.0976, 0.5122, 0.5939], ["O", 0.7187, 0.91, 0.5142], ["Y", 0.5716, 0.5018, 0.5413], ["O", 0.2513, 0.4074, 0.2327], ["O", 0.8579, 0.6766, 0.3488], ["O", 0.5009, 0.2878, 0.2316], ["O", 0.2517, 0.6543, 0.8196], ["O", 0.496, 0.2558, 0.6582], ["O", 0.8322, 0.2146, 0.4447], ["O", 0.644, 0.7031, 0.6976], ["O", 0.2112, 0.1266, 0.3885], ["O", 0.1939, 0.6044, 0.4002], ["Si", 0.868, 0.3027, 0.2659], ["Y", 0.6407, 0.0279, 0.8589], ["Y", 0.9136, 0.2058, 0.677], ["O", 0.5279, 0.8714, 0.7885], ["Y", 0.7593, 0.7412, 0.2829], ["Y", 0.0271, 0.1064, 0.8549], ["Y", 0.2955, 0.1473, 0.4737], ["O", 0.8655, 0.9938, 0.7109], ["O", 0.0962, 0.608, 0.5101], ["O", 0.2145, 0.1075, 0.6517], ["Y", 0.5434, 0.4833, 0.6869], ["O", 0.55, 0.8337, 0.6205], ["Y", 0.063, 0.9765, 0.7146], ["O", 0.7007, 0.4031, 0.5312], ["Y", 0.6767, 0.2718, 0.6078], ["Si", 0.3558, 0.0946, 0.6598], ["O", 0.0145, 0.8032, 0.4606], ["Y", 0.5754, 0.9439, 0.2865], ["Y", 0.7296, 0.4932, 0.8289], ["O", 0.0556, 0.9081, 0.8653], ["O", 0.0901, 0.833, 0.7723], ["O", 0.8956, 0.3262, 0.6029], ["O", 0.5581, 0.3988, 0.7669], ["Y", 0.6353, 0.7806, 0.428], ["Y", 0.5971, 0.2159, 0.7473], ["O", 0.4709, 0.826, 0.8871], ["O", 0.7072, 0.1765, 0.6831], ["O", 0.6416, 0.373, 0.3163], ["O", 0.8071, 0.7131, 0.5678], ["Si", 0.2211, 0.2839, 0.38], ["O", 0.2909, 0.6095, 0.6669], ["O", 0.9663, 0.4396, 0.3004], ["O", 0.2793, 0.3757, 0.4335], ["Y", 0.1716, 0.2116, 0.579], ["Y", 0.0324, 0.4672, 0.816], ["O", 0.4563, 0.9863, 0.2213], ["O", 0.6593, 0.6072, 0.4659], ["Y", 0.353, 0.8322, 0.394], ["Y", 0.693, 0.8142, 0.7744], ["H", 0.066, 0.354, 0.2198], ["H", 0.2855, 0.4144, 0.1961], ["H", 0.4583, 0.9515, 0.1856], ["H", 0.4874, 0.209, 0.2095], ["H", 0.5533, 0.5299, 0.8986], ["H", 0.9058, 0.2783, 0.909], ["H", 0.1852, 0.4035, 0.8876], ["H", 0.36, 0.2254, 0.8994]]}, "structure_after_r2scan": {"lattice_angstrom": [[10.97, 0.0, 0.0], [-5.485, 9.5, 0.0], [0.0, 0.0, 24.622]], "sites_fractional": [["W", 0.2007, 0.6674, 0.0501], ["S", 0.8714, 0.3367, 0.9891], ["S", 0.8701, 0.3341, 0.1141], ["W", 0.3687, 0.001, 0.0504], ["S", 0.0345, 0.6683, 0.9867], ["S", 0.036, 0.6687, 0.1151], ["W", 0.2028, 0.1672, 0.0503], ["S", 0.869, 0.8337, 0.9865], ["S", 0.8676, 0.8338, 0.1143], ["W", 0.3697, 0.5022, 0.0497], ["S", 0.0359, 0.1663, 0.9861], ["S", 0.036, 0.1659, 0.1141], ["W", 0.5347, 0.8335, 0.0494], ["S", 0.2018, 0.5014, 0.9861], ["S", 0.2026, 0.5016, 0.1135], ["W", 0.5365, 0.3354, 0.0496], ["S", 0.2019, 0.9999, 0.9868], ["S", 0.2029, 0.0012, 0.1146], ["W", 0.7014, 0.6671, 0.0502], ["S", 0.3687, 0.3347, 0.9867], ["S", 0.3699, 0.3354, 0.1135], ["W", 0.8685, 0.0003, 0.0501], ["S", 0.5358, 0.6684, 0.9854], ["S", 0.5351, 0.6678, 0.1138], ["W", 0.7025, 0.1678, 0.0504], ["S", 0.3662, 0.8336, 0.9868], ["S", 0.368, 0.8323, 0.1131], ["W", 0.8694, 0.5025, 0.0514], ["S", 0.5358, 0.1674, 0.9859], ["S", 0.5366, 0.1695, 0.1131], ["W", 0.0355, 0.8345, 0.0508], ["S", 0.7047, 0.5019, 0.9865], ["S", 0.7009, 0.5005, 0.114], ["W", 0.0371, 0.3337, 0.0507], ["S", 0.7017, 0.0015, 0.986], ["S", 0.7013, 0.0002, 0.1138], ["O", 0.5752, 0.6378, 0.352], ["Si", 0.9788, 0.7571, 0.8246], ["O", 0.6036, 0.9282, 0.3761], ["O", 0.9948, 0.6546, 0.5952], ["O", 0.8154, 0.4633, 0.4265], ["O", 0.817, 0.0017, 0.8384], ["O", 0.1126, 0.3747, 0.5389], ["O", 0.335, 0.43, 0.7292], ["O", 0.0618, 0.2458, 0.3547], ["O", 0.0459, 0.1345, 0.4953], ["Y", 0.8886, 0.592, 0.4993], ["Y", 0.8396, 0.0956, 0.3793], ["Si", 0.4105, 0.6686, 0.6205], ["O", 0.5758, 0.7621, 0.2553], ["Y", 0.7552, 0.8618, 0.6397], ["O", 0.1438, 0.8028, 0.3527], ["O", 0.3733, 0.3009, 0.5381], ["O", 0.9176, 0.9634, 0.3045], ["O", 0.0743, 0.4049, 0.732], ["Si", 0.8611, 0.6602, 0.6201], ["O", 0.7563, 0.3332, 0.2291], ["O", 0.7056, 0.5545, 0.2366], ["O", 0.3412, 0.0355, 0.7202], ["Y", 0.649, 0.5007, 0.3896], ["Y", 0.9194, 0.9146, 0.5078], ["O", 0.4919, 0.2691, 0.4176], ["O", 0.5098, 0.1114, 0.8199], ["Y", 0.2351, 0.5366, 0.4758], ["Si", 0.6579, 0.3961, 0.2523], ["O", 0.8125, 0.7036, 0.8124], ["Y", 0.2001, 0.8484, 0.5426], ["O", 0.7266, 0.507, 0.6368], ["O", 0.1513, 0.1115, 0.782], ["Y", 0.3749, 0.3914, 0.8157], ["O", 0.6516, 0.1315, 0.5383], ["Y", 0.2484, 0.8801, 0.2755], ["O", 0.4861, 0.6258, 0.8282], ["O", 0.5462, 0.4413, 0.8805], ["O", 0.1444, 0.0016, 0.5428], ["O", 0.8087, 0.2975, 0.8684], ["O", 0.319, 0.3492, 0.3299], ["O", 0.9648, 0.6098, 0.8467], ["Y", 0.4092, 0.1986, 0.3296], ["O", 0.9655, 0.2651, 0.2274], ["Y", 0.9952, 0.5717, 0.3675], ["O", 0.2161, 0.0606, 0.2758], ["O", 0.7718, 0.1563, 0.2999], ["Y", 0.0986, 0.1684, 0.2745], ["O", 0.4189, 0.0097, 0.3315], ["Y", 0.3919, 0.5844, 0.2953], ["O", 0.9172, 0.0729, 0.6034], ["O", 0.9108, 0.7862, 0.6627], ["Si", 0.2156, 0.4446, 0.6978], ["O", 0.145, 0.3395, 0.6465], ["O", 0.8047, 0.3722, 0.7701], ["O", 0.4312, 0.7492, 0.4653], ["O", 0.3216, 0.6781, 0.5684], ["Y", 0.2787, 0.0076, 0.8093], ["Y", 0.8882, 0.1873, 0.5282], ["O", 0.3465, 0.7512, 0.3041], ["O", 0.3631, 0.9896, 0.6088], ["O", 0.2958, 0.1837, 0.868], ["Si", 0.4195, 0.732, 0.8322], ["O", 0.3603, 0.9699, 0.4781], ["O", 0.4653, 0.5561, 0.612], ["Y", 0.5188, 0.9044, 0.537], ["Y", 0.0094, 0.8902, 0.3768], ["O", 0.8524, 0.9227, 0.4197], ["Y", 0.653, 0.2455, 0.4628], ["O", 0.1355, 0.3364, 0.8521], ["Y", 0.0912, 0.5107, 0.5946], ["O", 0.71, 0.909, 0.5151], ["Y", 0.5662, 0.4983, 0.5435], ["O", 0.2429, 0.4072, 0.2339], ["O", 0.8512, 0.6742, 0.3496], ["O", 0.4942, 0.2803, 0.2314], ["O", 0.2523, 0.6447, 0.8203], ["O", 0.4908, 0.2477, 0.6585], ["O", 0.8238, 0.2099, 0.4451], ["O", 0.6393, 0.7, 0.7032], ["O", 0.2003, 0.1251, 0.3891], ["O", 0.1916, 0.6008, 0.3997], ["Si", 0.8621, 0.3022, 0.2666], ["Y", 0.6349, 0.0309, 0.8568], ["Y", 0.9067, 0.2024, 0.6774], ["O", 0.5302, 0.8629, 0.7906], ["Y", 0.7472, 0.7384, 0.2859], ["Y", 0.038, 0.0875, 0.8546], ["Y", 0.2888, 0.1491, 0.4738], ["O", 0.8644, 0.9895, 0.7141], ["O", 0.091, 0.6074, 0.5099], ["O", 0.2097, 0.1006, 0.6494], ["Y", 0.5421, 0.4815, 0.6897], ["O", 0.5419, 0.8274, 0.6221], ["Y", 0.0603, 0.9687, 0.7121], ["O", 0.6931, 0.3984, 0.5301], ["Y", 0.6713, 0.2679, 0.6062], ["Si", 0.3499, 0.0859, 0.6563], ["O", 0.0091, 0.801, 0.4631], ["Y", 0.5672, 0.9442, 0.2883], ["Y", 0.7293, 0.4607, 0.8303], ["O", 0.0575, 0.8936, 0.8652], ["O", 0.0783, 0.8197, 0.7706], ["O", 0.8899, 0.3244, 0.6041], ["O", 0.5495, 0.3876, 0.7685], ["Y", 0.6257, 0.7773, 0.431], ["Y", 0.5918, 0.2087, 0.7406], ["O", 0.4678, 0.8284, 0.8879], ["O", 0.6938, 0.1545, 0.6781], ["O", 0.6347, 0.3696, 0.3174], ["O", 0.7981, 0.7108, 0.5682], ["Si", 0.2116, 0.2831, 0.3821], ["O", 0.2856, 0.6036, 0.6683], ["O", 0.9634, 0.4417, 0.2995], ["O", 0.2725, 0.3723, 0.436], ["Y", 0.1631, 0.2078, 0.5789], ["Y", 0.0288, 0.4634, 0.8115], ["O", 0.4496, 0.9962, 0.2238], ["O", 0.6518, 0.6044, 0.4675], ["Y", 0.3481, 0.8338, 0.3969], ["Y", 0.7003, 0.8127, 0.7788], ["H", 0.0585, 0.3483, 0.22], ["H", 0.288, 0.4106, 0.1999], ["H", 0.4548, 0.9656, 0.1876], ["H", 0.482, 0.1909, 0.2181], ["H", 0.5657, 0.5353, 0.8895], ["H", 0.831, 0.3082, 0.9069], ["H", 0.1605, 0.3802, 0.8876], ["H", 0.3648, 0.2143, 0.8967]]}, "definitions": "The barrier for holes is the channel's valence edge less the insulator's, and that for electrons is the insulator's conduction edge less the channel's. By our own rule, the glass's valence edge passes over one filled level for every 20 anions, which in oxides usually puts it 0.2 to 0.7 eV under the highest, and with nitrogen can put it further. Its conduction edge passes over up to as many empty levels that are spread over fewer than ten atoms.", "run_times": ["r²SCAN and HSE06 on the channel in our DFT code, 2 runs (3 to 12 atoms): 22 to 28 s each on 16 vCPUs (AMD EPYC, Intel Xeon).", "melt, quench and vibrations of the glass with PET-MAD, 6 runs (104 atoms): 2,905 to 3,006 s each on 4 vCPUs (AMD EPYC).", "r²SCAN relaxation of the glass in our DFT code, 6 runs (104 atoms): 149 to 583 s each on 16 vCPUs (AMD EPYC, Intel Xeon).", "levels of the glass in our DFT code, once with HSE06 and twice with dielectric-dependent PBE0, 6 runs (104 atoms): 224 to 432 s each on 16 vCPUs (AMD EPYC, Intel Xeon).", "melt and quench of the film with PET-MAD, 16 runs (129 atoms): 1,151 to 1,477 s each on 4 vCPUs (AMD EPYC, Intel Xeon).", "relaxation of the sheet on the film with PET-MAD and D3, 16 runs (165 atoms): 363 to 841 s each on 4 vCPUs (AMD EPYC).", "r²SCAN+rVV10 relaxation of the stack in our DFT code, 16 runs (165 atoms): 59 to 158 s each on 16 vCPUs (AMD EPYC, Intel Xeon)."]}